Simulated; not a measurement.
{"formula": "Li5NIBr", "space_group": "Imm2", "property": "electric field gradients and quadrupole couplings", "method": {"name": "r²SCAN", "program": "dft", "known_error": "In our tests on 74 crystals, 83 quadrupole couplings of various elements lay typically 10% from the measured ones, and within 25% four times in five, though small ones can be far off."}, "notes": ["The gradients are for atoms at rest. Vzz is the tensor's principal value of largest size. A coupling is the size of eQVzz/h, for the isotope's tabulated quadrupole moment Q (Stone, IAEA, INDC(NDS)-0833, 2021). A site's number counts its element's sites in the structure's order.", "Spin–orbit coupling is left out, which can move the gradients at and beside I. In our tests it moved some heavy elements' by next to nothing, and Bi's in Bi₂Se₃ by over half.", "The remaining notes are on the crystal's structure and ground state.", "The gap in r²SCAN is typically 20 to 30% too narrow, by our tests."], "caution": "Some of these results are doubtful; see the notes after them.", "structure": {"cell": {"a": 3.992, "b": 6.274, "c": 11.999}, "sites": [["Li", "2a", 0, 0, 0], ["Li", "4d", 0, 0.2836, 0.3874], ["Li", "4d", 0, 0.2986, 0.6194], ["N", "2b", 0, 0.5, 0.5007], ["I", "2b", 0, 0.5, 0.1697], ["Br", "2b", 0, 0.5, 0.8265]], "relaxed_in": "r²SCAN", "starting_structure": "a calculated one from the Open Quantum Materials Database"}, "values": {"sites": {"Li1": {"Vzz_1e21_V_per_m2": -0.73, "asymmetry": 0.03, "isotope": "7Li", "quadrupole_coupling_size_MHz": 0.707, "highest_NQR_line_MHz": 0.353}, "Li2": {"Vzz_1e21_V_per_m2": -0.42, "asymmetry": 0.05, "isotope": "7Li", "quadrupole_coupling_size_MHz": 0.408, "highest_NQR_line_MHz": 0.204}, "Li3": {"Vzz_1e21_V_per_m2": -0.43, "asymmetry": 0.04, "isotope": "7Li", "quadrupole_coupling_size_MHz": 0.413, "highest_NQR_line_MHz": 0.207}, "N": {"Vzz_1e21_V_per_m2": 1.05, "asymmetry": 0.86, "isotope": "14N", "quadrupole_coupling_size_MHz": 0.52, "highest_NQR_line_MHz": 0.502}, "I": {"Vzz_1e21_V_per_m2": 5.81, "asymmetry": 0.14, "isotope": "127I", "quadrupole_coupling_size_MHz": 96.7, "highest_NQR_line_MHz": 28.9}, "Br": {"Vzz_1e21_V_per_m2": -1.79, "asymmetry": 0.46, "Vzz_axis": "along c", "isotope": "79Br", "quadrupole_coupling_size_MHz": 13.4, "highest_NQR_line_MHz": 6.91}}}, "ground_state": {"method": "r²SCAN", "program": "dft", "energy_above_hull_meV_per_atom": 8, "magnetic_order": "none"}, "notes_on_the_results": {"notes": ["By Löwdin's projections, Br's p orbital along the axis of Vzz holds 1.90 electrons, and the two across it 1.90 each on average. These counts move charge from anions to cations, so they compare only between sites with like neighbours, and to about 0.03 electron. In our tests an imbalance of under 0.2 electron followed the gradient poorly.", "Where the asymmetry is near 1, Vzz's sign and axis say little."]}, "run_times": {"this_property": ["r²SCAN single point with electric field gradients (8 atoms, 240 k-points): 6 s on 4 vCPUs (AMD EPYC).", "r²SCAN single point (8 atoms, 240 k-points): 15 s on 4 vCPUs (Intel Xeon).", "Together these used 84 vCPU-seconds."]}}